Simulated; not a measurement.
{"formula": "TlAuSe", "space_group": "Pmma", "property": "relaxed structure and formation energy", "method": {"name": "r²SCAN+rVV10", "program": "our DFT code"}, "notes": ["A learned potential took the relaxation's first steps, and DFT finished it. No distortion of lower symmetry was looked for, except any that an order of spins or orbitals brings, so the crystal may be unstable against one.", "The values with spin–orbit coupling rest on a further run, with no atom moved. All the others leave it out. In our tests on six compounds, our DFT code and VASP differed by 0.01 eV per atom on average in the coupling's effect on the formation energy.", "The hull is built from a list of measured and predicted phases of these elements, in the same method. Most of those were relaxed by a learned potential and then loosely by DFT, which in a few left the potential's cell as it was.", "In our tests the cohesive energies of 22 transition metals missed by 0.4 eV per atom on average, and a compound carries its elements' errors in proportion.", "Without spin–orbit coupling, which lowers free atoms of Tl, Pb, Bi and Po, the cohesive energy is too high.", "The formation energy is relative to hcp Tl, fcc Au and trigonal Se.", "Its two gaps alone don't show whether spin–orbit coupling has inverted the bands.", "Without spin–orbit coupling, a narrow gap in r²SCAN+rVV10 of a compound of Sb, Te, Hg or Tl can be too wide as well as too narrow.", "With spin–orbit coupling a gap in r²SCAN+rVV10 is usually too narrow, unless the bands are inverted, so it needn't be nearer the real one than the gap without."], "caution": "Some of these results are doubtful; see the notes after them.", "structure": {"cell": {"a": 6.307, "b": 4.497, "c": 5.757}, "sites": [["Tl", "2e", 0.25, 0, 0.2819], ["Au", "2b", 0, 0.5, 0], ["Se", "2f", 0.25, 0.5, 0.6755]], "relaxed_in": "r²SCAN+rVV10", "before_relaxation": {"source": "a calculated one from the Open Quantum Materials Database", "space_group": "Pmma", "cell": {"a": 6.892, "b": 4.654, "c": 5.498}, "sites": [["Tl", "2e", 0.25, 0, 0.2781], ["Au", "2b", 0, 0.5, 0], ["Se", "2f", 0.25, 0.5, 0.6801]]}}, "values": {"formation_energy_eV_per_atom": -0.276, "energy_above_hull_meV_per_atom": 14, "cohesive_energy_eV_per_atom": 3.23, "band_gap_eV": 0.23, "gap_is_direct": false, "least_direct_gap_eV": 0.7, "density_g_per_cm3": 9.77, "volume_Å3_per_atom": 27.21, "magnetic_order": "none", "formation_energy_with_spin_orbit_eV_per_atom": -0.227, "band_gap_with_spin_orbit_eV": 0.08, "least_direct_gap_with_spin_orbit_eV": 0.49, "dimensions_of_bonding": 3, "is_polar": false, "nearest_neighbours_Å": {"Au–Se": 2.44, "Tl–Au": 3.19}, "neighbours": {"Tl": "4 Au at 3.19 Å and 2 Se at 3.19 Å", "Au": "2 Se at 2.44 Å (180° apart), 2 Au at 3.15 Å and 4 Tl at 3.19 Å", "Se": "2 Au at 2.44 Å (80° apart) and 2 Tl at 3.19 Å"}, "lowest_mixture_of_other_formulas": [{"formula": "Tl2Au4Se3", "space_group": "Pmmn", "share_of_atoms": 0.75, "formation_energy_eV_per_atom": -0.245, "structure_is_by_analogy": true}, {"formula": "Tl2Se", "space_group": "P3", "share_of_atoms": 0.25, "formation_energy_eV_per_atom": -0.424, "structure_is_by_analogy": true}], "energy_above_that_mixture_meV_per_atom": 14}, "notes_on_the_results": {"notes": ["With a gap as narrow as this crystal's, r²SCAN+rVV10 can put the wrong valley lowest, as it does in Ge.", "Learned potentials relaxed some other structures of this formula and put them higher, and DFT didn't calculate them, so one may still be lower.", "No moments survive from a start with parallel spins.", "The band gap is indirect, from a point near k = (0, 0.12, 0.29) to a point near k = (0, 0.5, 0.12). The least direct gap lies at the zone-boundary point k = (0, 0.5, 0). Here k is in the reciprocal axes of the conventional cell."], "on_the_method": {"known_error": "On compounds with a large volume per atom in our tests, it missed measured formation enthalpies by 0.06 eV per atom and volumes by 1.7% on average. Its competing phases and elements may have used any of our builds. Put on one zero, their energies agreed within 0.13 meV per atom in nine of ten, but about one magnetic run in fifty ended in another state."}}, "run_times": {"relaxation_and_ground_state": ["The learned potential PET-MAD, first guess at the structure, which DFT may not use (6 atoms): 12 s on 4 vCPUs (AMD EPYC).", "Our DFT code, r²SCAN+rVV10 single point, 3 runs (6 atoms): from 6 s (72 k-points) to 14 s (48 k-points, spin-polarised) on 4 vCPUs (Intel Xeon), summing to 33 s.", "Our DFT code, r²SCAN+rVV10 relaxation, 2 runs (6 atoms, 120 k-points): 10 s (2 steps) and 23 s (8 steps) on 4 vCPUs (Intel Xeon).", "Our DFT code, r²SCAN+rVV10 relaxation (6 atoms, 240 k-points, 5 steps): 12 s on 16 vCPUs (Intel Xeon).", "Our DFT code, r²SCAN+rVV10 single point with band energies (6 atoms, 144 k-points, bands at 148 k-points): 5 s on 16 vCPUs (Intel Xeon).", "Our DFT code, r²SCAN+rVV10 single point with band energies, 3 runs (6 atoms, 144 k-points): from 7 s (bands at 7 k-points) to 11 s (bands at 36 k-points) on 4 vCPUs (Intel Xeon), summing to 26 s.", "Our DFT code, r²SCAN+rVV10+SOC single point with band energies, 2 runs (6 atoms, 72 k-points): 9 s (bands at 13 k-points) and 10 s (with a search for the band edges over many further k-points) on 16 vCPUs (Intel Xeon).", "Together these used 17 vCPU-minutes."]}}